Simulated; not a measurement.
{"formula": "RbH2Cl", "space_group": "Pmmn", "property": "electric field gradients and quadrupole couplings", "method": {"name": "r²SCAN+rVV10", "program": "dft", "known_error": "In our tests on 74 crystals, 83 quadrupole couplings of various elements lay typically 10% from the measured ones, and within 25% four times in five, though small ones can be far off."}, "notes": ["The gradients are for atoms at rest. Vzz is the tensor's principal value of largest size. A coupling is the size of eQVzz/h, for the isotope's tabulated quadrupole moment Q (Stone, IAEA, INDC(NDS)-0833, 2021).", "Our tests had no ²H.", "The remaining notes are on the crystal's structure and ground state.", "The gap in r²SCAN+rVV10 is typically 20 to 30% too narrow, by our tests."], "caution": "The crystal's structure or ground state is in some doubt; see the notes after the results.", "structure": {"origin_choice": 2, "cell": {"a": 4.568, "b": 4.628, "c": 8.141}, "sites": [["Rb", "2a", 0.25, 0.25, 0.202], ["H", "4e", 0.25, 0.6694, 0.5295], ["Cl", "2a", 0.25, 0.25, 0.8051]], "relaxed_in": "r²SCAN+rVV10", "starting_structure": "a calculated one from the Open Quantum Materials Database"}, "values": {"sites": {"Rb": {"Vzz_1e21_V_per_m2": 3.99, "asymmetry": 0.02, "isotope": "87Rb", "quadrupole_coupling_size_MHz": 12.9, "highest_NQR_line_MHz": 6.44}, "H": {"Vzz_1e21_V_per_m2": 3.18, "asymmetry": 0.01, "isotope": "2H", "quadrupole_coupling_size_MHz": 0.219, "highest_NQR_line_MHz": 0.165}, "Cl": {"Vzz_1e21_V_per_m2": 0.087, "asymmetry": 0.6, "Vzz_axis": "along c (towards a neighbouring Rb)", "isotope": "35Cl", "quadrupole_coupling_size_MHz": 0.171, "highest_NQR_line_MHz": 0.091}}}, "ground_state": {"method": "r²SCAN+rVV10", "program": "dft", "energy_above_hull_meV_per_atom": 31, "magnetic_order": "none"}, "notes_on_the_results": {"notes": ["By Löwdin's projections, Cl's p orbital along the axis of Vzz holds 1.94 electrons, and the two across it 1.94 each on average. These counts move charge from anions to cations, so they compare only between sites with like neighbours, and to about 0.03 electron. In our tests an imbalance of under 0.2 electron followed the gradient poorly.", "The remaining notes are on the crystal's structure and ground state.", "The crystal's strongest bonds, judged by their lengths, formed layers before its relaxation, and now form a three-dimensional network."]}, "run_times": {"this_property": ["r²SCAN+rVV10 single point with electric field gradients (8 atoms, 216 k-points): 11 s on 4 vCPUs (Intel Xeon).", "r²SCAN+rVV10 single point (8 atoms, 216 k-points): 14 s on 4 vCPUs (Intel Xeon).", "Together these used 1.7 vCPU-minutes."]}}